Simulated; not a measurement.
{"formula": "FeS2", "space_group": "Pa-3", "property": "infrared spectrum", "method": {"name": "r²SCAN, from the harmonic vibrations at Γ and the Born charges", "program": "dft", "known_error": "In our tests of r²SCAN on 200 measured infrared and Raman lines of 41 crystals, half of the frequencies were within 1.6% and nine in ten within 7%, soft ones worst, but no intensity was compared with a measurement."}, "notes": ["By symmetry, the optical modes are Ag + Eg + 3Tg, seen in Raman spectra alone; 5Tu, seen in infrared spectra alone; and 2Au + 2Eu, seen in neither.", "The lines are at their harmonic, transverse frequencies. Stability away from Γ wasn't calculated. Intensities are areas, averaged over directions and for a mole of the formula as it's written. A relative one has the largest as 100, and is null where symmetry forbids the line. Only the main shares of the kinetic energy are given.", "The remaining notes are on the crystal's structure and ground state.", "A real form can lie above another if it is made at high pressure or temperature. DFT can also misrank two forms, as r²SCAN puts rutile above anatase, and hcp Co above bcc."], "values": {"infrared_active_lines": 5, "strongest_line_cm-1": 402, "its_intensity_km_per_mol": 1086, "total_intensity_km_per_mol": 1213, "highest_polar_longitudinal_frequency_cm-1": 440, "lines": [{"frequency_cm-1": 219, "symmetry": "Au", "relative_intensity": null, "raman_active": false, "kinetic_energy": "Fe 71%, S 29%"}, {"frequency_cm-1": 221, "symmetry": "Tu", "relative_intensity": 0, "raman_active": false, "kinetic_energy": "Fe 64%, S 36%"}, {"frequency_cm-1": 247, "symmetry": "Eu", "relative_intensity": null, "raman_active": false, "kinetic_energy": "Fe 69%, S 31%"}, {"frequency_cm-1": 288, "symmetry": "Tu", "relative_intensity": 2, "raman_active": false, "kinetic_energy": "Fe 82%, S 18%", "motion": "stretches Fe–S"}, {"frequency_cm-1": 342, "symmetry": "Au", "relative_intensity": null, "raman_active": false, "kinetic_energy": "S 71%, Fe 29%"}, {"frequency_cm-1": 347, "symmetry": "Eg", "relative_intensity": null, "raman_active": true, "kinetic_energy": "S 100%", "motion": "stretches Fe–S"}, {"frequency_cm-1": 352, "symmetry": "Tu", "relative_intensity": 5, "raman_active": false, "kinetic_energy": "S 60%, Fe 40%", "motion": "stretches Fe–S"}, {"frequency_cm-1": 355, "symmetry": "Tg", "relative_intensity": null, "raman_active": true, "kinetic_energy": "S 100%"}, {"frequency_cm-1": 369, "symmetry": "Eu", "relative_intensity": null, "raman_active": false, "kinetic_energy": "S 69%, Fe 31%", "motion": "stretches Fe–S"}, {"frequency_cm-1": 377, "symmetry": "Tu", "relative_intensity": 4, "raman_active": false, "kinetic_energy": "S 87%"}, {"frequency_cm-1": 384, "symmetry": "Tg", "relative_intensity": null, "raman_active": true, "kinetic_energy": "S 100%"}, {"frequency_cm-1": 396, "symmetry": "Ag", "relative_intensity": null, "raman_active": true, "kinetic_energy": "S 100%", "motion": "stretches S–S"}, {"frequency_cm-1": 402, "symmetry": "Tu", "relative_intensity": 100, "raman_active": false, "kinetic_energy": "Fe 55%, S 45%", "motion": "stretches Fe–S"}, {"frequency_cm-1": 448, "symmetry": "Tg", "relative_intensity": null, "raman_active": true, "kinetic_energy": "S 100%", "motion": "stretches S–S"}]}, "structure": {"cell": {"a": 5.403}, "sites": [["Fe", "4a", 0, 0, 0], ["S", "8c", 0.385, 0.385, 0.385]], "relaxed_in": "r²SCAN", "starting_structure": "a measured one from the Crystallography Open Database"}, "measured": ["The measured highest Raman-active phonon that isn't an LO mode is 430 cm⁻¹, by Raman scattering, on a film (Wang et al., Scientific Reports, 2016).", "A measured frequency includes anharmonicity, which a harmonic one leaves out, and a mode that the measurement doesn't see can lie higher."], "ground_state": {"method": "r²SCAN", "program": "dft", "energy_above_hull_meV_per_atom": 11, "magnetic_order": "none"}, "notes_on_the_results": {"notes": ["Only a few kinds of bond are examined in naming a mode's motion, so it may also stretch others. The measured lines, matched by symmetry and order, are from Suganuma et al. (arXiv:2603.21756; at 295 K) and as quoted by Suganuma et al. (arXiv:2603.21756).", "The Born charges, as means over directions and each element's atoms, are −3.50 for Fe and 1.75 for S. A flat surface's strongest phonon polariton, at which the permittivity is −1, lies at 438 cm⁻¹.", "The remaining notes are on the crystal's structure and ground state.", "The crystal lies 11 meV per atom above another structure of this formula, a measured one (COD 9013067) in space group Pnnm.", "At its size, the gap in r²SCAN is typically 20 to 40% too narrow, by our tests, and can be under half the real one."]}, "run_times": {"this_property": ["r²SCAN DFPT Γ-point phonons, permittivity and Born charges with their ground state (12 atoms, 128 k-points, further k-points of its own for the field's response): 2.2 min on 4 vCPUs (Intel Xeon Platinum 8259CL)."]}}